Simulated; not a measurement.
{"formula": "Y4SnGeN", "space_group": "Cmcm", "property": "plasma frequency and Fermi velocity", "method": {"name": "r²SCAN", "program": "The DFT code and BoltzTraP2 26.3.1", "known_error": "In our tests on 28 metals, its plasma frequencies missed the measured ones by 13% in the median and were mostly too high, most of all in the magnets Fe and FeSn, at 1.7 and 2.6 times the measured."}, "notes": ["BoltzTraP2 interpolated the bands from 754 irreducible k-points. The sums over the Fermi surface are at 300 K, without spin–orbit coupling. The plasma frequency is Drude's, unscreened. All electrons are taken to have one mean free path λ, which isn't calculated. Correlations that make electrons heavier are left out.", "These are the figures of the magnetic order that is given, and can change much with that order."], "caution": "The crystal's structure or ground state is in some doubt; see the notes after the results.", "values": {"plasma_frequency_eV": 2.23, "rms_fermi_velocity_1e5_m_per_s": 2.53, "resistivity_times_mean_free_path_1e-16_ohm_m2": 27.8, "lowest_plasma_frequency_eV": 1.97, "highest_plasma_frequency_eV": 2.4, "resistivity_times_mean_free_path_along_best_axis_1e-16_ohm_m2": 24.9, "resistivity_times_mean_free_path_along_worst_axis_1e-16_ohm_m2": 33.9, "spin_polarisation_of_current_percent": 8}, "structure": {"cell": {"a": 6.543, "b": 15.678, "c": 6.549}, "sites": [["Y", "4c", 0, 0.0802, 0.25], ["Y", "4c", 0, 0.412, 0.25], ["Y", "8d", 0.25, 0.25, 0], ["Sn", "4c", 0, 0.607, 0.25], ["Ge", "4c", 0, 0.8866, 0.25], ["N", "4c", 0, 0.2484, 0.25]], "relaxed_in": "r²SCAN", "starting_structure": "a calculated one from the Alexandria database"}, "ground_state": {"method": "r²SCAN", "program": "dft", "energy_above_hull_meV_per_atom": 93, "magnetic_order": "ferromagnetic", "kind_of_order_is_decided_in_this_method": false}, "notes_on_the_results": {"notes": ["The plasma frequency is 2.40 eV along c, 2.29 along a and 1.97 along b, with a root mean square of 2.23.", "The resistivity times λ is 24.9 × 10⁻¹⁶ Ω m² along c, 26.1 along a and 33.9 along b, with a harmonic mean of 27.8.", "The mean plasma frequency is 1.64 eV for the majority spin and 1.51 eV for the minority spin, which add in squares. In these sums the two spins have 0.51 and 0.20 states per eV and atom, with root-mean-square velocities of 2.20 and 3.21 × 10⁵ m/s. With one relaxation time, the current's spin polarisation is 8%, in favour of the majority spin.", "The remaining notes are on the crystal's structure and ground state.", "The magnetic order is undecided, since the lowest states are too close to rank with confidence. DFT often gives a metal weak moments that the real one lacks, so this one's may not be real."]}, "run_times": {"this_property": ["r²SCAN single point with band energies, 8 runs (14 atoms, 288 k-points, spin-polarised): from 16 s (bands at 42 k-points) to 85 s (bands at 320 k-points) on 16 vCPUs, summing to 6.6 min.", "BoltzTraP2, band interpolation and Boltzmann transport, 4 runs (14 atoms, 20 bands): from 4 s (42 irreducible k-points) to 7 s (754 irreducible k-points) on 4 vCPUs (AMD EPYC), summing to 19 s.", "Together these used 1.8 vCPU-hours."]}}